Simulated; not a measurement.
{"formula": "RbVBrCl4", "space_group": "C2/m", "property": "magnetic ordering temperature, exchange couplings and magnons", "method": {"name": "r²SCAN+U+rVV10 (U = 1 eV on V) fit to collinear orders' energies, with a classical Monte Carlo", "program": "The DFT code and UppASD 6.0.2", "known_error": "On oxides and fluorides with a U it was mostly too low, and came within a quarter of the measured ordering temperature for 7 of 9 in our first test but only 1 of 11 in a second, where it gave 0.1 to 2 times the measured one, and it was far too high for a ferromagnetic iodide."}, "notes": ["These values belong to the calculated collinear order, which may well not be the real one, and another order would have others.", "The couplings are from the energies of collinear orders, with the relaxed crystal held. 16 runs were made, in cells of up to 28 atoms. The k-meshes have 12 to 30 points.", "The model leaves out anisotropy, which can hold a collinear order against a small gain.", "The Curie–Weiss temperature is much rougher than an ordering temperature, and can have the wrong sign where couplings compete.", "A coupling's neighbours are the number of such pairs that an atom of its first site has, on average.", "With the same couplings, quantum spins S would have mean-field and Curie–Weiss temperatures (S + 1)/S times as large as these classical ones.", "With a U the couplings and magnons may still be too strong. Classical spins order too low, which can hide that in the temperature.", "The remaining notes are on the crystal's structure and ground state.", "In our tests on five chlorides and bromides, the gap in r²SCAN with a U was up to 1.5 eV too narrow.", "r²SCAN+U+rVV10 can choose the wrong magnetic order, or give one to a crystal that really has none.", "A U can give moments to a compound with one d electron that really has none, as it does the metal SrVO₃, and VO₂, whose ions really pair."], "caution": "The crystal's structure or ground state is in some doubt; see the notes after the results.", "values": {"curie_temperature_K": null, "mean_field_temperature_K": null, "curie_weiss_temperature_K": 2.4, "model_keeps_the_order": false, "magnon_bandwidth_meV": null, "mean_spins_with_what_they_induce_μB": {"V": 1.0}, "chief_couplings": [{"pair": "V–V", "distance_Å": 5.42, "neighbours": 1, "J_meV": 0.3}, {"pair": "V–V", "distance_Å": 5.5, "neighbours": 2, "J_meV": -0.01}, {"pair": "V–V", "distance_Å": 6.99, "neighbours": 2, "J_meV": 0.24}, {"pair": "V–V", "distance_Å": 7.14, "neighbours": 2, "J_meV": -0.08}, {"pair": "V–V", "distance_Å": 8.33, "neighbours": 1, "J_meV": -0.01}, {"pair": "V–V", "distance_Å": 8.62, "neighbours": 4, "J_meV": 0.01}, {"pair": "V–V", "distance_Å": 8.97, "neighbours": 2, "J_meV": 0.0}]}, "structure": {"cell": {"a": 15.695, "b": 7.14, "c": 9.091, "beta": 114.23}, "sites": [["Rb", "4i", 0.168, 0, 0.2505], ["V", "4i", 0.1708, 0, 0.7501], ["Br", "4i", 0.3033, 0, 0.6615], ["Cl", "4i", 0.0565, 0, 0.8483], ["Cl", "4i", 0.2794, 0, 0.9999], ["Cl", "8j", 0.12, 0.2616, 0.6227]], "relaxed_in": "r²SCAN+U+rVV10 (U = 1 eV on V)", "starting_structure": "a calculated one from the Alexandria database"}, "ground_state": {"method": "r²SCAN+U+rVV10", "program": "dft", "energy_above_hull_meV_per_atom": 108, "magnetic_order": "ferromagnetic", "kind_of_order_is_decided_in_this_method": false}, "notes_on_the_results": {"notes": ["They are fitted to E = −Σ J e·e over pairs of unit vectors, so a positive J favours parallel spins. There are 7 couplings, out to 9.0 Å, which take in those of longer bonds. The fit misses the energies by 0.00 meV per spin, where those energies span 0.80 meV per spin.", "All of one atom's couplings add up to: V +0.62 meV.", "Cooled in UppASD, the model ends in a spiral with a period of about 7.4 Å, 0.03 meV per spin below this order. That gain is 9.1% of the cooled state's energy. In that state the V–V pairs at 6.99 Å that are parallel in this order have a mean cosine of +0.84, and the V–V pairs at 7.14 Å that are parallel in this order have a mean cosine of +0.42.", "In a classical Monte Carlo (UppASD) the cooled state orders at 0.87 K, against 2.6 K in mean field. Since that state isn't the collinear order that was calculated, neither of its temperatures is given as a value.", "The remaining notes are on the crystal's structure and ground state.", "The magnetic order is undecided, since the lowest states are too close to rank with confidence."]}, "run_times": {"this_property": ["r²SCAN+U+rVV10 single point, 16 runs (spin-polarised): from 5 s (14 atoms, 30 k-points) to 40 s (28 atoms, 12 k-points) on 16 vCPUs, summing to 5.0 min.", "UppASD, classical Heisenberg Monte Carlo temperature scan with the model's ground state (2 spins and 14 couplings per cell, supercells of some thousands of spins): 54 s on 16 vCPUs (AMD EPYC).", "Together these used 94 vCPU-minutes."]}}